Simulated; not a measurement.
{"formula": "Rh3PtSn2", "space_group": "Pmc2_1", "property": "electric field gradients and quadrupole couplings", "method": {"name": "r²SCAN", "program": "dft", "known_error": "These runs use's own PAW data, which differ from the ground state's."}, "notes": ["The gradients are for atoms at rest. Vzz is the tensor's principal value of largest size. A site's number counts its element's sites in the structure's order.", "Spin–orbit coupling is left out, which can move the gradients at and beside Pt and Sn. In our tests it moved some heavy elements' by next to nothing, and Bi's in Bi₂Se₃ by over half.", "We haven't compared a gradient at Pt with measurement, so the known error doesn't cover it."], "values": {"sites": {"Rh1": {"Vzz_1e21_V_per_m2": -3.18, "asymmetry": 0.18}, "Rh2": {"Vzz_1e21_V_per_m2": -2.42, "asymmetry": 0.28}, "Rh3": {"Vzz_1e21_V_per_m2": 3.08, "asymmetry": 0.12}, "Pt": {"Vzz_1e21_V_per_m2": -10.8, "asymmetry": 0.02, "Vzz_axis": "towards a neighbouring Pt"}, "Sn1": {"Vzz_1e21_V_per_m2": 8.86, "asymmetry": 0.43}, "Sn2": {"Vzz_1e21_V_per_m2": 12.6, "asymmetry": 0.03}}}, "structure": {"cell": {"a": 4.282, "b": 8.051, "c": 5.581}, "sites": [["Rh", "2a", 0, 0.0284, 0], ["Rh", "2a", 0, 0.3217, 0.3661], ["Rh", "2b", 0.5, 0.182, 0.7067], ["Pt", "2b", 0.5, 0.4715, 0.0784], ["Sn", "2a", 0, 0.3439, 0.843], ["Sn", "2b", 0.5, 0.1437, 0.2374]], "relaxed_in": "r²SCAN", "starting_structure": "a calculated one from the Alexandria database"}, "ground_state": {"method": "r²SCAN", "program": "dft", "energy_above_hull_meV_per_atom": 15, "magnetic_order": "none"}, "notes_on_the_results": {"notes": ["Among the atoms of Pt, Vzz lies along 2 different directions.", "By Löwdin's projections in the DFT code, Pt's d orbitals hold 9.08 electrons, and dxy + dx²−y² − (dxz + dyz)/2 − dz² is 0.00, with z along the axis of Vzz. These counts move charge from anions to cations, so they compare only between sites with like neighbours, and to about 0.03 electron. A positive imbalance makes Vzz more positive, but uneven p orbitals, which aren't counted, often outweigh it.", "The gradient at Pt is what is left of large parts that cancel.", "At Rh1, Rh2, Rh3, Sn1 and Sn2, a coarser mesh of k-points may change the gradient by up to a quarter, or by 0.04 × 10²¹ V/m² where it is small."]}, "run_times": {"this_property": ["r²SCAN single point with electric field gradients (12 atoms, 1,008 k-points): 2.2 min on 4 vCPUs (Intel Xeon).", "r²SCAN single point with electric field gradients on a coarser k-mesh as a check (12 atoms, 490 k-points): 75 s on 4 vCPUs (Intel Xeon).", "r²SCAN single point (12 atoms, 490 k-points): 21 s on 16 vCPUs (AMD EPYC).", "Together these used 19 vCPU-minutes."]}}